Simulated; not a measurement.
{"fragment": "Cl2", "formula": "Cl2", "face": "Al₃Ta(110)", "about": "Part of a network of reactions for the thermal atomic layer deposition of Al3Ta on itself. The slab was cut from the crystal at rev-vdW-DF2's lattice (a = 3.846, c = 8.550 Å), and is 8.1 Å thick, with its lowest 57% of atoms held and Al outermost. In rev-vdW-DF2 it had the lowest surface energy of 23 endings of 9 low-index faces that aren't polar, each in its smallest cell, at chemical potentials midway between those of the film's equilibria with its two neighbouring solids. In rev-vdW-DF2's tests of this slab with Cl, CO and an adatom, a finer k-mesh than the energies' moved an energy of adsorption by up to 0.01 eV (0.7%), a wider cell (where the site was the same) by 0.01 eV (0.6%), and more held layers by 0.04 eV (2.3%), where the percentages are of those energies' mean size.", "method": "Plane-wave PAW DFT. rev-vdW-DF2 made the structures and vibrations, from starts that learned potentials proposed, and r²SCAN+rVV10, optB88-vdW and RPBE are single points on those structures. optB88-vdW is close kin to rev-vdW-DF2, so their agreement shows little, and RPBE has no dispersion, so it binds large fragments too weakly. A star marks what is adsorbed. Each fragment is alone in its cell on a clean face, where a film that grows is crowded and rough. Energies are electronic, with no zero-point energy unless they say so. The slab is Al66Ta18, with its lowest 48 atoms held, in a cell of 1.40 nm² by 22.5 Å, with a dipole correction. Its k-mesh is 2×2 shifted for structures and 3×3 for energies, which are extrapolated from a Gaussian smearing of 0.2 eV. Each energy had a search for lower electronic states. rev-vdW-DF2's also tested for a magnet, and the other methods have spin only where it found one. Free molecules and solids were relaxed in rev-vdW-DF2 too, in cells and meshes of their own, and each method has one cutoff for them and the slab. Atoms count as bonded within 1.22 times the sum of their covalent radii plus 0.1 Å, and hollows of different stacking aren't told apart. Wavenumbers are with the slab held still, so by the reduced mass the stretch of a bond to one of its atoms is too low, by up to about half where that atom is much the lighter.", "search": "The learned potential PET-MAD relaxed 40 starts, which were made by docking it at random sites. Another learned potential relaxed 48 more starts. DFT relaxed 2 of the proposed structures.", "known_errors": ["Against 9 binding energies of H, O and small molecules on Ru, Rh and Ir, derived from measurements, the mean absolute error was 0.33 eV (29% of the mean size) in rev-vdW-DF2, 0.49 (43%) in r²SCAN+rVV10, 0.33 (29%) in optB88-vdW and 0.29 (25%) in RPBE. In rev-vdW-DF2, all of them were too strong. RPBE's error is mostly that of NH₃ and two alkanes, which it binds too weakly or not at all. In rev-vdW-DF2, 7 differences between them of over 0.2 eV (0.61 on average) were 25% off, and 100% had the right sign. So rev-vdW-DF2 missed our pass mark (0.2 eV and 25%, with differences under 50% off and 85% right in sign). Trends between faces are barely tested. No measured case had a halogen, a precursor or a large ligand, or was on Mo or a compound.", "A random 75 early fragments were searched again, about three times as hard and from another seed. In rev-vdW-DF2 that found a state over 0.1 eV lower (3% of a mean formation energy) in 6 of them, by at most 0.8 eV. The larger ones among them had had about 50 to 65 starts on PET-MAD, where later ones have 112."], "first_starts_that_became_something_else_on_PET-MAD": {"2 Cl*": 40}, "outcome": "No minimum was found in which it stays whole. In rev-vdW-DF2 the lowest of its starts relaxed to 2 Cl*.", "run_times": ["a search for a fragment's poses with the learned potential PET-MAD (86 atoms): 98 s on 16 vCPUs (AMD EPYC).", "relaxations with a learned potential, and not DFT (86 atoms): 7 s on one shared H100.", "rev-vdW-DF2 relaxation of a slab, 3 runs (84 to 86 atoms): 35 to 90 s each on 16 vCPUs (AMD EPYC, Intel Xeon).", "rev-vdW-DF2 single point on a slab, with a search for lower electronic states, 2 runs (84 atoms): 15 to 180 s each on 16 vCPUs (AMD EPYC).", "r²SCAN+rVV10 single point on a slab, with a search for lower electronic states (84 atoms): 89 s on 16 vCPUs (AMD EPYC).", "optB88-vdW single point on a slab, with a search for lower electronic states (84 atoms): 43 s on 16 vCPUs (AMD EPYC).", "RPBE single point on a slab, with a search for lower electronic states (84 atoms): 25 s on 16 vCPUs (AMD EPYC)."]}